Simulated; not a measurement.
{"formula": "Ag4Au8In", "space_group": "Pmm2", "property": "Bader charges", "method": {"name": "r²SCAN, with Bader's analysis of the density", "program": "our DFT code", "known_error": "In our tests on over 100 crystals, our DFT code's and VASP's mean charges of an element differed by 0.01 e in the median, and by about 0.3 e at most, in perchlorates, where our DFT code's match a calculation with all the electrons."}, "notes": ["Sites are numbered by element in the order of the structure's list, and are given only where an element's atoms differ by 0.05 e or more.", "A Bader charge is not an oxidation state: in a salt it's usually smaller, and in an alloy it also counts how the atoms share the space.", "Our own script averages the atoms' charges, and gives any maximum of the density on a bond between two like atoms of a non-metal or metalloid to those atoms.", "Electrons between the atoms, as in an electride, count as an atom's unless the density has a maximum there.", "The values leave out spin–orbit coupling."], "values": {"mean_charges_e": {"Ag": 0.21, "Au": -0.17, "In": 0.51}, "charges_of_unlike_sites_e": {"Ag1": 0.25, "Ag2": 0.26, "Ag3": 0.25, "Ag4": 0.05, "Au1": -0.1, "Au2": -0.29, "Au3": -0.16, "Au4": -0.09, "Au5": -0.16, "Au6": -0.29, "Au7": -0.15, "Au8": -0.1}, "mean_basin_volumes_Å3": {"Ag": 16.6, "Au": 19.2, "In": 22.2}}, "structure": {"cell": {"a": 2.897, "b": 4.711, "c": 17.735}, "sites": [["Ag", "1a", 0, 0, 0], ["Ag", "1b", 0, 0.5, 0.1912], ["Ag", "1c", 0.5, 0, 0.4284], ["Ag", "1d", 0.5, 0.5, 0.6309], ["Au", "1a", 0, 0, 0.2856], ["Au", "1a", 0, 0, 0.5701], ["Au", "1b", 0, 0.5, 0.4807], ["Au", "1b", 0, 0.5, 0.9023], ["Au", "1c", 0.5, 0, 0.1421], ["Au", "1c", 0.5, 0, 0.8585], ["Au", "1d", 0.5, 0.5, 0.0485], ["Au", "1d", 0.5, 0.5, 0.3349], ["In", "1a", 0, 0, 0.7236]], "relaxed_in": "r²SCAN", "starting_structure": "a calculated one from the Alexandria database"}, "ground_state": {"method": "r²SCAN", "program": "our DFT code", "energy_above_hull_meV_per_atom": 66, "magnetic_order": "none"}, "run_times": {"this_property": ["Our DFT code, r²SCAN single point with Bader charges (13 atoms, 364 k-points): 55 s on 16 vCPUs (Intel Xeon)."]}}